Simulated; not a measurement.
{"formula": "Pu2I3F", "space_group": "C2/m", "property": "relaxed structure and formation energy", "method": {"name": "r²SCAN+rVV10", "program": "dft", "known_error": "On compounds of Pa to Cm in our tests, with or without rVV10, it missed over 50 measured formation enthalpies by 0.07 to 0.08 eV per atom and 147 volumes by 2.2% on average."}, "notes": ["A learned potential took the relaxation's first steps, and DFT finished it. No distortion of lower symmetry was looked for, except any that an order of spins or orbitals brings, so the crystal may be unstable against one.", "The values with spin–orbit coupling rest on a further run, with no atom moved and the spins started along c. All the others leave it out. With Pa to Cm we haven't tested the coupling's effect on the formation energy against measurement, and it can differ much between functionals and between programs.", "The hull is built from a list of measured and predicted phases of these elements, in the same method. Most of those were relaxed by a learned potential and then loosely by DFT, which in a few left the potential's cell as it was.", "In our tests the cohesive energies of Th to Cm missed by up to 1 eV per atom.", "The density takes Pu's mass number as 244.", "A label such as Pu1 counts that element's sites, in the structure's order.", "The formation energy is relative to distorted δ-Pu (not its usual form, antiferromagnetic in r²SCAN+rVV10, unlike the real metal), solid I₂ and F₂ molecules.", "Our list of phases has no other structure of this formula, so none was compared.", "A partly filled 5f shell has several states in r²SCAN, and a calculation can end in one that is up to 0.1 eV per atom above the lowest, with another gap and another ranking of the magnetic orders. In our tests, r²SCAN's volumes for metals with moments on plutonium ran from 6% too small to 10% too large.", "The moments on plutonium are the spins alone, without the orbital moment, which opposes the spin and is usually as large or larger. The real moments on plutonium, and their order, may be quite different, and in many such metals they vanish. With five 5f electrons plutonium's real moment is about 1 μB at most, and with six it is zero, so a larger spin here doesn't mean a larger real moment.", "Plutonium has no stable isotope, so this crystal is radioactive.", "r²SCAN+rVV10 can choose the wrong magnetic order, or give one to a crystal that really has none."], "caution": "Some of these results are doubtful; see the notes after them.", "values": {"formation_energy_eV_per_atom": -1.921, "energy_above_hull_meV_per_atom": 68, "cohesive_energy_eV_per_atom": 4.03, "band_gap_eV": 0.06, "gap_is_direct": false, "least_direct_gap_eV": 0.07, "density_g_per_cm3": 7.0, "volume_Å3_per_atom": 35.09, "magnetic_order": "ferromagnetic", "kind_of_order_is_decided_in_this_method": false, "net_moment_μB_per_formula_unit": 12.0, "formation_energy_with_spin_orbit_eV_per_atom": -1.829, "band_gap_with_spin_orbit_eV": 0.0, "dimensions_of_bonding": 3, "is_polar": false, "nearest_neighbours_Å": {"Pu–F": 2.39, "Pu–I": 3.19}, "neighbours": {"Pu1": "1 F at 2.45 Å, 5 I (1 at 3.19 and 4 at 3.20 Å) and 2 Pu at 3.59 Å [PuFI₅ octahedron, angles 78 to 112°]", "Pu2": "2 F at 2.39 Å (124° apart) and 5 I at 3.21 to 3.39 Å [1 more I at 4.09 Å]", "I1": "3 Pu (1 at 3.21 and 2 at 3.26 Å)", "I2": "3 Pu (1 at 3.19 and 2 at 3.20 Å)", "I3": "4 Pu (2 at 3.20, 1 at 3.34 and 1 at 3.39 Å)", "F": "3 Pu (2 at 2.39 and 1 at 2.45 Å)"}, "lowest_mixture_of_other_formulas": [{"formula": "PuI2", "space_group": "I4/mmm", "share_of_atoms": 0.75, "formation_energy_eV_per_atom": -1.401, "structure_is_by_analogy": true}, {"formula": "PuF3", "space_group": "P6_3cm", "share_of_atoms": 0.222, "formation_energy_eV_per_atom": -4.221, "structure_is_by_analogy": true}, {"formula": "Pu", "share_of_atoms": 0.028}], "energy_above_that_mixture_meV_per_atom": 68}, "structure": {"cell": {"a": 19.188, "b": 4.214, "c": 13.024, "beta": 126.9}, "sites": [["Pu", "4i", 0.2021, 0, 0.3613], ["Pu", "4i", 0.3336, 0, 0.9355], ["I", "4i", 0.1384, 0, 0.8511], ["I", "4i", 0.145, 0, 0.5464], ["I", "4i", 0.4496, 0, 0.8208], ["F", "4i", 0.2004, 0, 0.1714]], "relaxed_in": "r²SCAN+rVV10", "before_relaxation": {"source": "a calculated one from the Alexandria database", "space_group": "C2/m", "cell": {"a": 20.331, "b": 4.186, "c": 13.441, "beta": 120.2}, "sites": [["Pu", "4i", 0.2195, 0, 0.3655], ["Pu", "4i", 0.2773, 0, 0.8809], ["I", "4i", 0.1316, 0, 0.9103], ["I", "4i", 0.1439, 0, 0.5225], ["I", "4i", 0.4045, 0, 0.8087], ["F", "4i", 0.2584, 0, 0.2192]]}}, "notes_on_the_results": {"notes": ["The crystal's relaxation moved far from the starting structure.", "Through its 5 I and 1 F, Pu1 shares edges with 6 Pu, and corners with 2 Pu (Pu–I–Pu 139°). Through its 5 I and 2 F, Pu2 shares edges with 7 Pu, and corners with 2 Pu.", "The crystal's strongest bonds, judged by their lengths, formed layers before its relaxation, and now form a three-dimensional network. A bond that joins them, Pu–I, has shortened from 5.67 to 3.39 Å.", "The magnetic order is undecided, since the lowest states are too close to rank with confidence.", "The band gap is indirect, from a point near k = (0.98, 0.16, 0.01) to a point near k = (0.02, 0.16, −0.02). Both edges of the gap belong to the majority spin. The least direct gap within one spin lies at a point near k = (0.94, 0.17, −0.48). r²SCAN puts the filled 5f levels of plutonium too high and the empty ones too low, so the real gap may be much wider than r²SCAN's, as it was by 1.5 to 2 eV in our tests of three dioxides. Here k is in the reciprocal axes of the conventional cell.", "With spin–orbit coupling it has no gap, as the valence and conduction bands, of both spins together, overlap by at least 0.08 eV."]}, "run_times": {"relaxation_and_ground_state": ["The learned potential PET-OMat, first guess at the structure, which DFT may not use (12 atoms): 7 s on 4 vCPUs (AMD EPYC).", "r²SCAN+rVV10 single point (12 atoms, 24 k-points, spin-polarised): 4.2 min on 4 vCPUs (Intel Xeon).", "r²SCAN+rVV10 single point, 33 runs (spin-polarised, light settings): from 40 s to 8.1 min (both of those: 12 atoms, 48 k-points) on 16 vCPUs, summing to 84 min.", "r²SCAN+rVV10 single point (48 atoms, 32 k-points, spin-polarised, light settings): 41 min on 32 vCPUs (Intel Xeon).", "r²SCAN+rVV10 relaxation, 5 runs (spin-polarised): from 4.8 min (12 atoms, 96 k-points, 2 steps) to 43 min (12 atoms, 90 k-points, 24 steps) on 16 vCPUs (Intel Xeon), summing to 82 min.", "r²SCAN+rVV10 single point with band energies, 3 runs (12 atoms, spin-polarised): from 1.8 min (81 k-points, bands at 21 k-points) to 11 min (288 k-points, bands at 171 k-points) on 16 vCPUs, summing to 20 min.", "r²SCAN+rVV10+SOC single point with band energies (12 atoms, 81 k-points, bands at 21 k-points): 12 min on 16 vCPUs (Intel Xeon).", "Together these used 75 vCPU-hours."]}}